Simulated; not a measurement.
{"formula": "WMoSe4", "space_group": "P-6m2", "property": "second-order optical susceptibility", "method": {"name": "r²SCAN perturbation theory to third order, for the electrons at low frequency with the ions held, on the structure from r²SCAN+rVV10", "program": "The DFT code, with our own scripts for the figures over directions", "known_error": "In our tests on CdTe, ZnGeP₂, GaAs and ZnO, whose gaps in r²SCAN are under 1.5 eV, the largest entries were 1.2, 1.2, 1.35 and 3.2 times those measured with infrared light (ZnO's by Zu et al., arXiv:2304.14532), and a smaller entry was far rougher."}, "notes": ["The response has local fields but no excitons, and keeps r²SCAN's own gap, which is about 1.2 eV on its k-mesh, though a mesh can miss the band edges.", "d is half of χ⁽²⁾, in Voigt's notation with x along a and z along c. Symmetry, and Kleinman's at low frequency, gives the entries that aren't listed, and all change sign in the inverted crystal.", "A powder's d is Kurtz and Perry's root mean square over orientations, which ignores phase matching. The largest d is a size, without its sign.", "A direction in square brackets is a lattice vector's.", "The values leave out spin–orbit coupling."], "caution": "The crystal's structure or ground state is in some doubt; see the notes after the results.", "structure": {"cell": {"a": 3.302, "c": 13.122}, "sites": [["W", "1a", 0, 0, 0], ["Mo", "1d", "1/3", "2/3", 0.5], ["Se", "2g", 0, 0, 0.3736], ["Se", "2h", "1/3", "2/3", 0.1269]], "relaxed_in": "r²SCAN+rVV10", "starting_structure": "a calculated one from the Alexandria database"}, "values": {"powder_d_pm_per_V": 8.23, "largest_d_with_pump_and_harmonic_polarised_alike_pm_per_V": 11.9, "light_polarised_for_that_d": "along [1 −1 0]", "d_pm_per_V": {"d22": -11.9}, "refractive_indices_for_light_polarised": {"across c": 3.897, "along c": 2.557}, "miller_ratio_pm_per_V": 0.006}, "ground_state": {"method": "r²SCAN+rVV10", "program": "dft", "energy_above_hull_meV_per_atom": 1, "magnetic_order": "none"}, "notes_on_the_results": {"notes": ["Miller's ratio is the powder's d over the cube of the mean linear susceptibility. The run bounds its own numerical error at 0.01 pm/V in an entry of d.", "The remaining notes are on the crystal's structure and ground state.", "At its size, the gap in r²SCAN+rVV10 is typically 20 to 40% too narrow, by our tests, and can be under half the real one."]}, "run_times": {"this_property": ["r²SCAN DFPT Raman tensors and χ⁽²⁾ with their ground state (6 atoms, 98 k-points, 784-point k-mesh for the density and further k-points of its own for the field's response): 3.1 min on 16 vCPUs (AMD EPYC)."]}}